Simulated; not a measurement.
{"subject": "Segregation of Mo to the coincidence interface of Ir(111) with N-terminated wurtzite AlN(000-1)", "series": ["Guests at the coincidence interface of Ir(111) with N-terminated wurtzite AlN(000-1), in which the guest changes", "Mo at the interfaces of Ir (fcc), in which the other material or the faces that meet changes"], "method": "Plane-wave PAW r²SCAN, at a cutoff of 570 eV, with no spin–orbit coupling, zero-point energy or entropy. The periodic cell has 141 sites and one guest for every 0.77 nm² of the interface, 9.4 Å from its images. Its size is fixed, and its second interface, whose atoms are held, is 13.2 Å away across the Ir. The learned potential PET-MAD proposed forms at the interface from 18 starts. r²SCAN relaxed 5 of those forms, mostly the likeliest to be lowest. The perfect crystal, in a cell of 108 sites, was searched likewise. The starts had the guest both on sites and in holes, and an atom that it replaces goes to the perfect crystal. A guest beside a vacancy wasn't tried, and a large one may lie lower there. Nor was it tried on the sites of the AlN or inside that, where it may lie lower. Relaxations ran to 0.015 eV/Å, looser than the program's default, on 6 k-points with a Gaussian smearing of 0.25 eV. Each energy is a single point on 31 k-points, at a smearing of 0.15 eV, with a search for lower electronic states, extrapolated to no smearing. In those the program solves a few k-points and interpolates to the rest, which isn't its default, and the search's trials take a coarser mesh. The other cells' meshes are about as dense. The other methods are such single points on r²SCAN's lowest structures, scaled to their own volume of Ir: PBEsol (480 eV, lengths × 0.9959) and RPBE (480 eV, lengths × 1.011). Neighbours are an element's atoms up to 1.25 times as far as its nearest. A segregation energy is a form's energy less that of the guest's lowest form in the perfect crystal, so a negative one means that the interface binds it. Whether the guest would dissolve or precipitate isn't tested.", "known_errors": "In our tests on 6 cases at interfaces, twice the area moved the lowest segregation energy by 0.04 eV on average (8% of the mean size, and at most 0.11 eV), and the change in the work of separation by 0.07 eV on average (8% of the mean size, and at most 0.18 eV). Harder searches on other potentials found a form over 0.05 eV lower, in the bulk or at the interface, in none of 20 random cases, and on the faces in 4 of 20. None of those tests had a compound wire or SiO2. ", "lab_check": "Too few measurements could be compared to pass or fail our segregation energies at interfaces. Against the only one, a loosely measured enthalpy at Al's interface with Al₂O₃, r²SCAN bound the guest too weakly, by 57% of the measured size.", "clean_interface": {"method": "r²SCAN", "surface_cells_of_wire_and_partner": [4, 3], "angle_between_their_shortest_lattice_vectors_deg": 30.0, "wire_strain_percent": 0, "partner_principal_strains_percent": [1.0, 1.0], "wire_thickness_A": 13.2, "partner_thickness_A": 10.2, "wire_atoms_in_a_full_layer": 12, "wire_atoms_added_at_the_interface": -3, "wires_outer_layers": [{"atoms": 9, "spacing_from_the_partners_first_layer_A": 2.0}], "pairs_across_the_interface": {"Ir-Al": {"shortest_A": 3.0, "within_3.14_A": {"pairs_per_nm2": 23.4, "mean_A": 3.01}}, "Ir-N": {"shortest_A": 2.09, "within_2.54_A": {"pairs_per_nm2": 11.7, "mean_A": 2.09}}}, "work_of_separation_J_m2": 4.18, "parted_face": "The faces keep the interface's own arrangement or number of atoms, so they aren't both perfect.", "work_of_adhesion_against_a_perfect_face_J_m2": 3.05, "work_of_parting_one_layer_within_the_wire_J_m2": 5.05, "found_by": "learned potentials' searches over translations and the number of the wire's atoms, with the lowest forms relaxed in r²SCAN. The orientation and termination were chosen, and the interface was kept sharp."}, "in_the_perfect_crystal": [{"form": "in place of Ir", "r²SCAN": {"site_without_the_guest": {"neighbours": "12 Ir at a mean 2.72 Å", "Voronoi_volume_A3": 14.2}, "guest_to_neighbours_A": {"Ir": [2.7, 2.7, 2.7, 2.7, 2.7, 2.7, 2.7, 2.7, 2.7, 2.7, 2.7, 2.7]}, "guest_Voronoi_volume_A3": 14.0, "largest_move_of_the_host_A": 0.03, "guest_Bader_charge_e": 1.23, "guest_Hirshfeld_moment_muB": 0.0}, "PBEsol": {"guest_Hirshfeld_moment_muB": 0.0}, "RPBE": {"guest_Hirshfeld_moment_muB": 0.0}}], "at_the_interface": [{"form": "in place of Ir, 3.1 Å from the plane (the tightest site)", "such_places_per_nm2": 3.91, "r²SCAN": {"site_without_the_guest": {"neighbours": "12 Ir at a mean 2.71 Å", "Voronoi_volume_A3": 14.0}, "guest_to_neighbours_A": {"Ir": [2.61, 2.62, 2.62, 2.67, 2.67, 2.67, 2.74, 2.74, 2.74, 2.78, 2.78, 2.78]}, "guest_Voronoi_volume_A3": 13.9, "largest_move_of_the_host_A": 0.04, "guest_Bader_charge_e": 1.24, "guest_Hirshfeld_moment_muB": 0.0, "segregation_energy_eV": -0.04}, "PBEsol": {"guest_Hirshfeld_moment_muB": 0.0}, "RPBE": {"guest_Hirshfeld_moment_muB": 0.0}}, {"form": "in place of Ir, 3.1 Å from the plane", "such_places_per_nm2": 11.72, "r²SCAN": {"site_without_the_guest": {"neighbours": "11 Ir at a mean 2.71 Å", "Voronoi_volume_A3": 15.0}, "guest_to_neighbours_A": {"Ir": [2.5, 2.66, 2.67, 2.68, 2.72, 2.74, 2.75, 2.76, 2.76, 2.77, 2.79]}, "guest_Voronoi_volume_A3": 15.0, "largest_move_of_the_host_A": 0.07, "guest_Bader_charge_e": 1.24, "guest_Hirshfeld_moment_muB": 0.0, "segregation_energy_eV": 0.11}}, {"form": "interstitial, 1.1 Å from the plane", "such_places_per_nm2": 3.91, "r²SCAN": {"nearest_site_of_the_clean_cell_A": 2.46, "guest_to_neighbours_A": {"Ir": [2.57, 2.57, 2.57, 2.59, 2.59, 2.59, 2.92, 2.92, 2.92], "Al": [2.74], "N": [2.79, 2.79, 2.79]}, "guest_Voronoi_volume_A3": 13.9, "largest_move_of_the_host_A": 0.2, "guest_Bader_charge_e": 1.26, "guest_Hirshfeld_moment_muB": 0.0, "segregation_energy_eV": 0.16}}, {"form": "in place of Ir, 1.0 Å from the plane (the roomiest site)", "such_places_per_nm2": 11.72, "r²SCAN": {"site_without_the_guest": {"neighbours": "1 N at a mean 2.09 Å and 7 Ir at a mean 2.71 Å", "Voronoi_volume_A3": 15.9}, "guest_to_neighbours_A": {"N": [2.06], "Ir": [2.47, 2.64, 2.68, 2.74, 2.76, 2.8, 2.81]}, "guest_Voronoi_volume_A3": 15.6, "largest_move_of_the_host_A": 0.07, "guest_Bader_charge_e": 1.34, "guest_Hirshfeld_moment_muB": 0.0, "segregation_energy_eV": 0.29}}, {"form": "on a site of Ir, whose atom it has pushed into a hole, 1.0 Å from the plane", "such_places_per_nm2": 11.72, "r²SCAN": {"site_without_the_guest": {"neighbours": "1 N at a mean 2.09 Å and 7 Ir at a mean 2.71 Å", "Voronoi_volume_A3": 15.9}, "guest_to_neighbours_A": {"N": [2.14], "Ir": [2.57, 2.59, 2.63, 2.65, 2.67, 2.75, 2.77, 2.8]}, "guest_Voronoi_volume_A3": 14.1, "largest_move_of_the_host_but_for_the_pushed_atom_A": 0.12, "guest_Bader_charge_e": 1.3, "guest_Hirshfeld_moment_muB": 0.0, "segregation_energy_eV": 0.72}}], "lowest_form": {"segregation_energy_eV": {"r²SCAN": -0.04, "PBEsol": -0.02, "RPBE": -0.03}, "agreement": "In r²SCAN, PBEsol and RPBE the value is within 0.05 eV of zero."}, "cohesion": {"method": "The cell is parted between its two materials by 13 Å of vacuum, with a dipole correction, and relaxed. The change in the work of separation is the guest's energy on the faces less that in its lowest form at the interface (Rice and Wang's measure), so a positive one strengthens it and a negative one embrittles it. This is ideal brittle parting, with no plasticity, and it matters only as far as the guest gathers there. r²SCAN relaxed 4 of the potential's forms on the faces. Some places that would also draw an added Ir atom out of the perfect crystal aren't counted for an added guest. The two materials stay joined at the cell's second interface.", "lab_check": "This sort missed its lab check, of the sign of a guest's effect on adhesion. With the guest in the lowest form that counted on either face, r²SCAN (in some cases r²SCAN+rVV10) had the right sign in 12 of 13 cases where it lowers a measured adhesion, and in 6 of 11 where it raises one (3 of 11 before we found values on oxides' faces unsound, and stopped counting them). With the guest kept on the wire's face those were 9 of 13 and 9 of 11. Most of the measurements are loose, and a bare face can be far more reactive than a real one.", "doubts": ["Some of these results are doubtful; see the notes after them."], "with_the_guest_on_the_face_of_the_wire": {"form": "in place of Ir, 2.0 Å beneath the outermost plane of the face of Ir", "r²SCAN": {"site_without_the_guest": {"neighbours": "11 Ir at a mean 2.70 Å", "Voronoi_volume_A3": 14.9}, "guest_to_neighbours_A": {"Ir": [2.52, 2.52, 2.62, 2.62, 2.7, 2.7, 2.78, 2.78, 2.79, 2.79, 2.79]}, "guest_Voronoi_volume_A3": 14.8, "largest_move_of_the_host_A": 0.13, "guest_Bader_charge_e": 1.28, "guest_Hirshfeld_moment_muB": 0.0, "change_in_work_function_eV": -0.06, "segregation_energy_eV": -0.21}, "PBEsol": {"guest_Hirshfeld_moment_muB": 0.0}, "RPBE": {"guest_Hirshfeld_moment_muB": 0.0}, "change_in_work_of_separation_eV_per_guest": {"r²SCAN": -0.17, "PBEsol": -0.17, "RPBE": -0.15}, "at_this_coverage": {"r²SCAN": {"J_m2": -0.04, "percent_of_the_clean_work": -0.8}}, "agreement": "The methods agree on the sign. In r²SCAN, PBEsol and RPBE it lowers the work of separation of the interface. They span 0.02 eV, or 12% of the largest."}, "with_the_guest_on_the_face_of_the_other_material": {"form": "added, 1.1 Å beyond the outermost plane of the face of AlN", "r²SCAN": {"guest_to_neighbours_A": {"N": [1.85, 1.85, 1.85]}, "largest_move_of_the_host_A": 0.38, "guest_Bader_charge_e": 1.76, "guest_Hirshfeld_moment_muB": 0.85, "change_in_work_function_eV": -0.14, "segregation_energy_eV": -0.19}, "PBEsol": {"guest_Hirshfeld_moment_muB": 0.79}, "RPBE": {"guest_Hirshfeld_moment_muB": 0.83}, "change_in_work_of_separation_eV_per_guest": {"r²SCAN": -0.15, "PBEsol": -1.24, "RPBE": -0.83}, "at_this_coverage": {"r²SCAN": {"J_m2": -0.03, "percent_of_the_clean_work": -0.7}}, "agreement": "The methods agree on the sign. In r²SCAN, PBEsol and RPBE it lowers the work of this parting, which isn't the easiest. They span 1.09 eV, or 88% of the largest."}, "notes_on_the_results": {"doubts": ["In r²SCAN, PBEsol and RPBE, on the faces, the cell without the guest is magnetic, and the guest can change its moments.", "So its faces are metastable, and the value of a guest that disturbs them is unsure by up to about 1.0 eV."]}}, "structure": {"about": "The lowest form at the interface, relaxed in r²SCAN, in Å, from the guest outwards. The interface is normal to z.", "cell": [[8.156, 4.709, 0.0], [-8.156, 4.709, 0.0], [0.0, 0.0, 23.453]], "atoms": "Mo 0.00 0.00 0.00; Ir 0.23 1.60 2.05; Ir 1.27 -1.01 2.05; Ir -1.51 -0.60 2.05; Ir -1.32 -2.31 -0.09; Ir -1.34 2.30 -0.09; Ir 2.67 0.01 -0.09; Ir -2.74 0.01 -0.10; Ir 1.38 2.37 -0.10; Ir 1.36 -2.38 -0.10; Ir 1.35 0.78 -2.30; Ir -1.35 0.78 -2.30; Ir 0.00 -1.56 -2.30; Ir -2.72 -1.57 -2.31; Ir 2.72 -1.57 -2.31; Ir 0.00 3.14 -2.31; N 0.91 -1.54 4.04; N 0.88 1.56 4.04; N -1.79 -0.02 4.04; Ir 3.95 -0.56 2.04; Ir -1.49 3.71 2.04; Ir -2.47 -3.14 2.04; Al 0.00 0.00 4.61; Ir -0.03 -4.69 -0.10; Ir 4.08 2.32 -0.10; Ir -4.05 2.37 -0.10; Ir -4.08 0.79 -2.32; Ir 1.36 -3.92 -2.32; Ir 2.72 3.14 -2.32; Ir 4.08 0.79 -2.32; Ir 1.37 -0.77 -4.52; Ir -0.02 1.57 -4.52; Ir -1.35 -0.80 -4.52; Ir -4.22 -1.03 2.04; Ir -5.44 0.00 -0.06; Ir 5.44 0.00 -0.07; N 3.64 -0.03 4.04; N -1.80 3.17 4.04; N -1.85 -3.14 4.04; Al 2.72 1.57 4.49; Al 0.00 -3.14 4.49; Al -2.72 1.57 4.49; Ir 2.72 1.57 -4.57; Ir -2.73 1.57 -4.57; Ir 0.00 -3.15 -4.57; Al 2.72 -1.57 4.59; Al 0.00 3.14 4.59; Al -2.72 -1.57 4.59; Ir -5.16 1.57 2.04; Ir 5.43 -1.57 -2.32; Ir 2.70 -3.13 -4.53; Ir 1.36 3.91 -4.53; Ir -4.06 -0.77 -4.53; Ir -2.73 -3.13 -4.53; Ir -1.35 3.93 -4.53; Ir 4.08 -0.80 -4.53; N -4.52 -1.54 4.05; N -4.56 1.56 4.05; N 0.00 0.00 6.50; Ir 0.00 0.00 -6.73; Al 5.44 0.00 4.61; Al -5.44 0.00 4.61; N 2.72 1.57 6.43; N 0.00 -3.14 6.43; N -2.72 1.57 6.43; N 2.71 -1.57 6.48; N 0.00 3.14 6.48; N -2.72 -1.57 6.48; Ir 6.80 0.78 -2.32; Ir -6.93 -0.54 2.04; Ir 1.35 2.35 -6.75; Ir 1.36 -2.34 -6.75; Ir -2.71 -0.01 -6.75; Al 0.91 1.57 7.05; Al 0.90 -1.58 7.05; Al -1.82 0.00 7.05; Ir 2.73 -0.01 -6.75; Ir -1.36 2.37 -6.75; Ir -1.37 -2.36 -6.75; Al 3.61 0.00 7.05; Al -1.81 3.13 7.05; Al -1.81 -3.13 7.05; Ir 0.01 4.70 -6.75; Ir -4.08 -2.34 -6.75; Ir -4.09 2.35 -6.75; N -7.23 -0.02 4.05; N 5.44 0.00 6.50; N -5.44 0.00 6.50; Al -4.53 1.58 7.05; Al -4.53 -1.58 7.05; Ir 5.44 0.00 -6.74; Ir -5.44 0.00 -6.74; Ir 1.35 0.80 -8.95; Ir 0.02 -1.57 -8.95; Ir -1.37 0.77 -8.95; N 0.91 1.58 8.95; N 0.91 -1.58 8.95; N -1.82 0.00 8.95; Ir 0.00 3.14 -8.96; Ir 2.72 -1.57 -8.96; Ir -2.72 -1.57 -8.96; Al 0.00 0.00 9.51; N 3.62 0.00 8.95; N -1.81 3.13 8.95; N -1.81 -3.13 8.95; Ir 4.07 0.77 -8.95; Ir -2.70 3.14 -8.95; Ir -1.37 -3.91 -8.95; Ir -4.09 0.80 -8.95; Al 2.72 1.57 9.52; Al 0.00 -3.14 9.52; Al -2.72 1.57 9.52; Al 2.72 -1.57 9.55; Al 0.00 3.14 9.55; Al -2.72 -1.57 9.55; Al -7.26 0.00 7.05; N -4.53 -1.58 8.95; N -4.53 1.58 8.95; Ir -5.42 -1.57 -8.95; Al 5.44 0.00 9.51; Al -5.44 0.00 9.51; Ir -6.80 0.77 -8.95; N 0.00 0.00 11.40; N -7.26 0.00 8.95; Al 0.92 1.54 -11.41; Al 0.87 -1.57 -11.41; Al -1.80 0.03 -11.41; N 2.72 1.57 11.41; N 0.00 -3.14 11.41; N -2.72 1.57 11.41; N 0.00 3.14 11.49; N 2.72 -1.57 11.49; N -2.72 -1.57 11.49; Al 3.64 0.03 -11.41; Al -1.85 3.14 -11.41; Al -1.80 -3.17 -11.41; Al -4.52 1.54 -11.41; Al -4.57 -1.57 -11.41; N 5.44 0.00 11.40; N -5.44 0.00 11.40; Al -7.23 0.03 -11.41"}, "run_times": ["relaxations with the learned potential PET-MAD, which propose the guest's sites, 3 runs (108 to 141 atoms): 116 to 299 s each on 16 vCPUs (AMD EPYC, Intel Xeon).", "r²SCAN relaxation, 11 runs (108 to 142 atoms): 135 to 644 s each on 8 vCPUs (AMD EPYC, AMD EPYC 9755, Intel Xeon).", "r²SCAN single point, with a search for lower electronic states, in the DFT code, 8 runs (108 to 142 atoms): 302 to 1,191 s each on 16 vCPUs (AMD EPYC, Intel Xeon, Intel Xeon 6975P-C).", "PBEsol stresses of the perfect crystal, for its lattice, in the DFT code (1 atoms): 5 s on 16 vCPUs (AMD EPYC).", "PBEsol single point, with a search for lower electronic states, in the DFT code, 3 runs (108 to 141 atoms): 329 to 417 s each on 16 vCPUs (Intel Xeon, Intel Xeon 6975P-C).", "PBEsol single point, with a search for lower electronic states, in the DFT code, 2 runs (108 to 141 atoms): 21 to 81 s each on one H200.", "RPBE stresses of the perfect crystal, for its lattice, in the DFT code (1 atoms): 5 s on 16 vCPUs (AMD EPYC).", "RPBE single point, with a search for lower electronic states, in the DFT code, 3 runs (108 to 141 atoms): 298 to 494 s each on 16 vCPUs (AMD EPYC, Intel Xeon, Intel Xeon 6975P-C).", "RPBE single point, with a search for lower electronic states, in the DFT code, 2 runs (108 to 141 atoms): 22 to 77 s each on one H200.", "r²SCAN relaxation (141 atoms): 1,514 s on 16 vCPUs (Intel Xeon).", "r²SCAN relaxation, 5 runs (141 to 142 atoms): 46 to 95 s each on one H100.", "r²SCAN single point, with a search for lower electronic states, in the DFT code (141 atoms): 128 s on one H200.", "r²SCAN single point, with a search for lower electronic states, in the DFT code, 3 runs (141 to 142 atoms): 131 to 136 s each on one H100.", "PBEsol single point, with a search for lower electronic states, in the DFT code, 3 runs (141 to 142 atoms): 43 to 91 s each on one H100.", "RPBE single point, with a search for lower electronic states, in the DFT code, 3 runs (141 to 142 atoms): 39 to 87 s each on one H100."]}